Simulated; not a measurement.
{"formula": "GdGaF6", "space_group": "R-3", "property": "Mössbauer parameters", "of": {"nucleus": "155Gd"}, "method": {"name": "r²SCAN", "program": "dft", "known_error": "In our tests its isomer shifts missed 17 measured ones by 0.02 mm/s on average, of a range of 0.7."}, "notes": ["The parameters are for atoms at rest. Velocities are for the γ ray of 86.5 keV. The coupling is eQVzz, for the ground level's tabulated quadrupole moment Q of +1270 mb (Stone, IAEA, INDC(NDS)-0833, 2021).", "The isomer shift is against a source in SmPd₃, from the density at the nucleus by a straight line that is fitted to the measured shifts of 17 sites. Thirteen of those sites are in closely related silicides, and none is in an oxide. In our tests on three metals, Vzz was 0.4 to 1.6 times the measured one.", "Spin–orbit coupling is left out, which can move the gradients at and beside Gd. In our tests it moved some heavy elements' by next to nothing, and Bi's in Bi₂Se₃ by over half.", "The gradients are those of the magnetic state, whose order, uneven filling of the orbitals or slight distortion can give a site a gradient or an asymmetry that the structure's symmetry forbids.", "The remaining notes are on the crystal's structure and ground state.", "The gap of a halide in r²SCAN is typically 25 to 35% too narrow, by our tests.", "r²SCAN can choose the wrong magnetic order, or give one to a crystal that really has none."], "caution": "The crystal's structure or ground state is in some doubt; see the notes after the results.", "structure": {"cell": {"a": 5.411, "c": 14.338}, "sites": [["Gd", "3a", 0, 0, 0], ["Ga", "3b", 0, 0, 0.5], ["F", "18f", 0.0315, 0.4042, 0.2432]], "relaxed_in": "r²SCAN", "starting_structure": "a calculated one, made by putting other elements into a structure from the Materials Project or the Crystallography Open Database and relaxing it with the learned potential PET-OMat"}, "values": {"sites": {"Gd": {"isomer_shift_mm_per_s": 0.6, "quadrupole_coupling_mm_per_s": -0.82, "Vzz_1e21_V_per_m2": -1.87, "asymmetry": 0, "Vzz_axis": "along c"}}}, "ground_state": {"method": "r²SCAN", "program": "dft", "energy_above_hull_meV_per_atom": 56, "magnetic_order": "ferromagnetic", "kind_of_order_is_decided_in_this_method": false}, "notes_on_the_results": {"notes": ["No hyperfine field is given, since in our tests at Eu and Gd its contact part was 3 to 8 times the whole measured field.", "The remaining notes are on the crystal's structure and ground state.", "The magnetic order is undecided, since the lowest states are too close to rank with confidence.", "The gap depends on the order: in r²SCAN and on the same k-points, another state, with opposed spins and no net moment, has a gap that is 0.06 eV wider."]}, "run_times": {"this_property": ["r²SCAN single point with electric field gradients (8 atoms, 392 k-points, spin-polarised): 75 s on 4 vCPUs (Intel Xeon)."]}}